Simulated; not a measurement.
{"formula": "NdGaO3", "space_group": "Pnma", "property": "formation and cohesive energy", "units": {"formation energy": "eV per atom"}, "notes": ["The measured volume is a single paper's, mostly at room temperature, and other papers' can differ from it by 1 or 2%.", "These energies are for 0 K, without zero-point motion, and without spin–orbit coupling unless their method names it.", "The starting structure is a measured one from the Crystallography Open Database, with 20 atoms in the primitive cell.", "Our PAW files hold the 4f electrons of Nd in the core, as those of a trivalent ion, so its 4f moments and levels are left out unless a method treats that shell by name.", "A method without structure_from relaxed the crystal itself. Its time sums all of its runs on this crystal, with any search of magnetic orders. A method with structure_from starts from that ground state, whose runs its time leaves out, and so does one with relaxed_again_from, which then relaxes the crystal by its own method. Runs on elements and free atoms, which many crystals share, are mostly left out too. Machines differ, so like runs' times can differ severalfold. K-points are counted before symmetry."], "calculated": {"the local density approximation": [{"method": "LDA", "program": "our DFT code", "notes": ["Its PAW files were made for PBE, and in tests two programs' LDA formation energies typically differed by 0.01 eV per atom, and by 0.02 in oxides."], "values": {"formation energy": -2.997}, "volume_above_measured_percent": -2.3, "vCPU_hours": 0.13, "longest_run": "Our DFT code, LDA relaxation (20 atoms, 36 k-points, 7 steps): 47 s on 4 vCPUs (Intel Xeon)"}], "GGAs": [{"method": "BLYP", "program": "our DFT code", "values": {"formation energy": -2.638}, "volume_above_measured_percent": 8.6, "vCPU_hours": 0.12, "longest_run": "Our DFT code, BLYP relaxation (20 atoms, 36 k-points, 9 steps): 42 s on 4 vCPUs (AMD EPYC)"}, {"method": "PBE", "program": "our DFT code", "values": {"formation energy": -2.598}, "volume_above_measured_percent": 4.8, "vCPU_hours": 0.12, "longest_run": "Our DFT code, PBE relaxation (20 atoms, 36 k-points, 7 steps): 31 s on 4 vCPUs (AMD EPYC)"}, {"method": "PBEsol", "program": "our DFT code", "values": {"formation energy": -2.724}, "volume_above_measured_percent": 0.7, "vCPU_hours": 0.11, "longest_run": "Our DFT code, PBEsol relaxation (20 atoms, 36 k-points, 5 steps): 36 s on 4 vCPUs (Intel Xeon)"}, {"method": "revPBE", "program": "our DFT code", "values": {"formation energy": -2.434}, "volume_above_measured_percent": 6.9, "vCPU_hours": 0.16, "longest_run": "Our DFT code, revPBE relaxation (20 atoms, 36 k-points, 7 steps): 53 s on 4 vCPUs (Intel Xeon)"}, {"method": "RPBE", "program": "our DFT code", "values": {"formation energy": -2.416}, "volume_above_measured_percent": 7.7, "vCPU_hours": 0.18, "longest_run": "Our DFT code, RPBE relaxation (20 atoms, 36 k-points, 8 steps): 61 s on 4 vCPUs (Intel Xeon)"}], "GGAs with dispersion forces": [{"method": "BEEF-vdW", "program": "VASP 6.6.1", "values": {"formation energy": -2.63}, "volume_above_measured_percent": 5.9}, {"method": "optB86b-vdW", "program": "VASP 6.6.1", "values": {"formation energy": -2.832}, "volume_above_measured_percent": 2.5}, {"method": "optB88-vdW", "program": "VASP 6.6.1", "values": {"formation energy": -2.884}, "volume_above_measured_percent": 3.7}, {"method": "PBE+D3", "program": "our DFT code", "values": {"formation energy": -2.706}, "volume_above_measured_percent": 2.7, "vCPU_hours": 0.13, "longest_run": "Our DFT code, PBE+D3 relaxation (20 atoms, 36 k-points, 6 steps): 29 s on 4 vCPUs (AMD EPYC)"}, {"method": "rev-vdW-DF2", "program": "VASP 6.6.1", "values": {"formation energy": -2.808}, "volume_above_measured_percent": 2.8}, {"method": "revPBE+D3", "program": "our DFT code", "values": {"formation energy": -2.642}, "volume_above_measured_percent": 2.8, "vCPU_hours": 0.11, "longest_run": "Our DFT code, revPBE+D3 single point with band energies (20 atoms, 36 k-points, bands at 71 k-points): 27 s on 4 vCPUs (Intel Xeon)"}, {"method": "rVV10", "program": "VASP 6.6.1", "values": {"formation energy": -2.798}, "volume_above_measured_percent": 6.4}, {"method": "vdW-DF-cx", "program": "VASP 6.6.1", "values": {"formation energy": -2.793}, "volume_above_measured_percent": 1.4}, {"method": "vdW-DF2", "program": "VASP 6.6.1", "values": {"formation energy": -2.823}, "volume_above_measured_percent": 11.1}, {"method": "vdW-DF3-opt2", "program": "VASP 6.6.1", "values": {"formation energy": -2.846}, "volume_above_measured_percent": 2.3}], "meta-GGAs": [{"method": "LAK", "program": "VASP 6.6.1", "values": {"formation energy": -2.932}, "volume_above_measured_percent": 4.2}, {"method": "MS2", "program": "VASP 6.6.1", "values": {"formation energy": -2.729}, "volume_above_measured_percent": 0.8}, {"method": "revTPSS", "program": "VASP 6.6.1", "notes": ["In our tests this functional took one or more elements, which it isn't run on, to energies that seem too low by over 0.1 eV per atom. A compound could do the same."], "values": {"formation energy": -2.72}, "volume_above_measured_percent": 2.1}, {"method": "r²SCAN", "program": "our DFT code", "values": {"formation energy": -2.927}, "volume_above_measured_percent": 1.1, "vCPU_hours": 0.093, "longest_run": "Our DFT code, r²SCAN single point (20 atoms, 36 k-points, spin-polarised): 21 s on 4 vCPUs (Intel Xeon)"}, {"method": "r²SCAN", "program": "VASP 6.6.1", "values": {"formation energy": -2.928}, "volume_above_measured_percent": 1.5}, {"method": "r²SCAN+D3", "program": "our DFT code", "values": {"formation energy": -2.982}, "volume_above_measured_percent": 0.2, "vCPU_hours": 0.15, "longest_run": "Our DFT code, r²SCAN+D3 relaxation (20 atoms, 36 k-points, 5 steps): 19 s on 4 vCPUs (AMD EPYC)"}, {"method": "r²SCAN+D4", "program": "our DFT code", "values": {"formation energy": -2.988}, "volume_above_measured_percent": 0.4, "vCPU_hours": 0.16, "longest_run": "Our DFT code, r²SCAN+D4 single point (20 atoms, 36 k-points, spin-polarised): 29 s on 4 vCPUs (AMD EPYC)"}, {"method": "r²SCAN+rVV10", "program": "our DFT code", "values": {"formation energy": -3.006}, "volume_above_measured_percent": 0.2, "vCPU_hours": 0.22, "longest_run": "Our DFT code, r²SCAN+rVV10 single point (20 atoms, 36 k-points, spin-polarised): 21 s on 4 vCPUs (Intel Xeon)"}, {"method": "SCAN", "program": "VASP 6.6.1", "values": {"formation energy": -2.928}, "volume_above_measured_percent": 0.8}], "hybrid functionals": [{"method": "B3LYP", "program": "our DFT code", "values": {"formation energy": -2.834}, "volume_above_measured_percent": 4.3, "vCPU_hours": 1.1, "longest_run": "Our DFT code, B3LYP relaxation (20 atoms, 18 k-points, 6 steps): 2.9 min on 16 vCPUs (AMD EPYC)"}, {"method": "HSE06", "program": "our DFT code", "values": {"formation energy": -2.76}, "volume_above_measured_percent": 1.0, "vCPU_hours": 1.1, "longest_run": "Our DFT code, HSE06 relaxation (20 atoms, 18 k-points, 6 steps): 3.0 min on 16 vCPUs (Intel Xeon)"}, {"method": "HSE06+D3", "program": "our DFT code", "values": {"formation energy": -2.881}, "volume_above_measured_percent": -1.6, "vCPU_hours": 1.9, "longest_run": "Our DFT code, HSE06+D3 relaxation (20 atoms, 18 k-points, 6 steps): 5.6 min on 16 vCPUs (AMD EPYC)"}, {"method": "HSEsol", "program": "our DFT code", "values": {"formation energy": -2.87}, "volume_above_measured_percent": -1.6, "vCPU_hours": 1.2, "longest_run": "Our DFT code, HSEsol relaxation (20 atoms, 18 k-points, 6 steps): 3.2 min on 16 vCPUs (Intel Xeon)"}, {"method": "PBE0", "program": "our DFT code", "values": {"formation energy": -2.786}, "volume_above_measured_percent": 0.9, "vCPU_hours": 1.4, "longest_run": "Our DFT code, PBE0 relaxation (20 atoms, 18 k-points, 6 steps): 3.5 min on 16 vCPUs (Intel Xeon)"}, {"method": "r²SCAN0", "program": "our DFT code", "values": {"formation energy": -3.009}, "volume_above_measured_percent": -0.8, "vCPU_hours": 1.1, "longest_run": "Our DFT code, r²SCAN0 relaxation (20 atoms, 18 k-points, 6 steps): 3.1 min on 16 vCPUs (Intel Xeon)"}, {"method": "r²SCANh", "program": "our DFT code", "values": {"formation energy": -2.96}, "volume_above_measured_percent": 0.3, "vCPU_hours": 1.0, "longest_run": "Our DFT code, r²SCANh relaxation (20 atoms, 18 k-points, 6 steps): 2.2 min on 16 vCPUs (Intel Xeon)"}]}, "without_a_value": [{"methods": ["AM05 in VASP"], "why": "It ran, and gave no value of this that we count. Its report says: Elemental O couldn't be calculated in AM05, so there is no formation energy."}, {"methods": ["r²SCAN-L in VASP"], "why": "Our set-up doesn't run it."}, {"methods": ["OFR2 in VASP"], "why": "Our set-up doesn't run it."}]}